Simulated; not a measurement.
{"material": "amorphous Ta₀.₇Sc₀.₃O₂.₂ on GaN", "family": "amorphous insulators on GaN and silicon carbide", "design": {"channel": "GaN", "host": "Ta", "guest": "Sc", "share": 0.3, "nitrogen": 0}, "what": "one periodic stack of amorphous Ta₀.₇Sc₀.₃O₂.₂ and GaN(0001), with two interfaces", "formula": "Ga120Sc10Ta24H18N120O84", "method": "Quenched from the melt with the learned potential PET-MAD, and partly relaxed in r²SCAN with the channel's inner planes held. The barriers use this stack's line-up, HSE06 edges for the channel, and dielectric-dependent PBE0 edges for the vibrating glass. The channel is two mirrored halves, whose backs are capped with hydrogen and face each other across a gap.", "check_against_measurements": {"summary": "Barriers for holes were compared with 18 photoemission values from three groups, mostly of simple oxides on GaN. A change of insulator within one group's values was 0.63 eV off, against 1.03 eV for predicting no change, but among the metal oxides alone it was hardly better than predicting no change. Barriers for electrons failed the same check (1.6 eV off, no better than no change), and oxynitrides, the interface's own dipole and the other properties are unchecked.", "properties": {"barrier for holes": {"bar": "missed, with an error in a change of 0.63 eV, where 0.5 was allowed and predicting no change gives 1.03", "least_change_taken_as_resolved": "0.65 eV"}}, "failed": {"barrier for electrons": "an error in a change of 1.63 eV, against a bar of 0.50 and 1.60 for predicting no change"}}, "known_limit": "Against 12 measured cases on GaN and SiC, ten of this method's conduction edges were within about 0.8 eV, as often high as low. MgO's was about 3 eV too low, and that of an oxide of Al and Ti 1.5 eV too high. So a change in the barrier for electrons between insulators was no better than predicting none.", "caveats": ["By our own rule, a cell is partly crystallised if its cations' strongest Bragg peak is over half a perfect crystal's. Glassy ones have 0.15 to 0.4 of it, and some lie between.", "The hybrid's gaps of these glasses can miss those of real films by about 2 eV either way. Silica's is 9.9 eV against a measured 8.9 (Afanas'ev and Stesmans, 2000), and MgO's barriers on GaN are 2.3 eV for holes and 0.1 for electrons, against a measured 1.2 and 2.8 (Supardan and colleagues, 2019)."], "against_photoemission": "This very pair wasn't compared. In the check's Ta₂O₅ on GaN, the insulator's conduction edge over the channel's valence edge is 0.78 eV above one group's measured value, and the barrier for holes is 0.44 eV above one group's measured value. This design may miss by another amount.", "quench_ps": 13.8, "partly_crystallised": false, "strongest_bragg_peak_of_the_cations": 0.314, "barriers_ev": {"electrons": 1.606, "holes": 1.067}, "r2scan_gap_at_one_k_point_ev": 2.363, "largest_force_left_ev_angstrom": 0.031, "structure_from_learned_potential": {"lattice_angstrom": [[9.567, 5.524, 0.0], [-9.567, 5.524, 0.0], [0.0, 0.0, 47.041]], "sites_fractional": [["Ga", 0.9998, 0.4998, 0.5963], ["Ga", 0.1689, 0.837, 0.597], ["Ga", 0.0017, 0.0038, 0.5945], ["Ga", 0.1659, 0.3341, 0.5986], ["Ga", 0.3314, 0.6654, 0.5967], ["Ga", 0.3425, 0.1701, 0.5971], ["Ga", 0.498, 0.499, 0.5948], ["Ga", 0.6687, 0.8361, 0.5969], ["Ga", 0.5031, 0.9977, 0.5975], ["Ga", 0.6694, 0.3335, 0.5936], ["Ga", 0.8316, 0.6656, 0.5927], ["Ga", 0.8354, 0.1667, 0.5975], ["N", 0.1656, 0.6689, 0.5834], ["N", 0.3362, 0.0005, 0.5837], ["N", 0.1733, 0.1696, 0.584], ["N", 0.3311, 0.4994, 0.583], ["N", 0.4998, 0.8309, 0.5828], ["N", 0.5034, 0.3352, 0.5816], ["N", 0.665, 0.6675, 0.5828], ["N", 0.834, 0.001, 0.5821], ["N", 0.6676, 0.1643, 0.5831], ["N", 0.8364, 0.502, 0.5813], ["N", 0.0017, 0.8345, 0.5825], ["N", 0.9996, 0.3341, 0.5828], ["Ga", 0.1665, 0.667, 0.5416], ["Ga", 0.334, 0.0001, 0.5418], ["Ga", 0.1684, 0.1681, 0.5419], ["Ga", 0.3321, 0.4997, 0.5415], ["Ga", 0.4998, 0.833, 0.5416], ["Ga", 0.5001, 0.3333, 0.5406], ["Ga", 0.6657, 0.6671, 0.5409], ["Ga", 0.8329, 0.0003, 0.5411], ["Ga", 0.6669, 0.1654, 0.5415], ["Ga", 0.8344, 0.5, 0.5403], ["Ga", 0.0012, 0.8339, 0.5409], ["Ga", 0.9999, 0.3331, 0.5416], ["N", 0.0, 0.5, 0.5276], ["N", 0.1667, 0.8333, 0.5276], ["N", 0.0, 0.0, 0.5276], ["N", 0.1667, 0.3333, 0.5276], ["N", 0.3333, 0.6667, 0.5276], ["N", 0.3333, 0.1667, 0.5276], ["N", 0.5, 0.5, 0.5276], ["N", 0.6667, 0.8333, 0.5276], ["N", 0.5, 0.0, 0.5276], ["N", 0.6667, 0.3333, 0.5276], ["N", 0.8333, 0.6667, 0.5276], ["N", 0.8333, 0.1667, 0.5276], ["Ga", 0.0, 0.5, 0.486], ["Ga", 0.1667, 0.8333, 0.486], ["Ga", 0.0, 0.0, 0.486], ["Ga", 0.1667, 0.3333, 0.486], ["Ga", 0.3333, 0.6667, 0.486], ["Ga", 0.3333, 0.1667, 0.486], ["Ga", 0.5, 0.5, 0.486], ["Ga", 0.6667, 0.8333, 0.486], ["Ga", 0.5, 0.0, 0.486], ["Ga", 0.6667, 0.3333, 0.486], ["Ga", 0.8333, 0.6667, 0.486], ["Ga", 0.8333, 0.1667, 0.486], ["N", 0.1667, 0.6667, 0.4724], ["N", 0.3333, 1.0, 0.4724], ["N", 0.1667, 0.1667, 0.4724], ["N", 0.3333, 0.5, 0.4724], ["N", 0.5, 0.8333, 0.4724], ["N", 0.5, 0.3333, 0.4724], ["N", 0.6667, 0.6667, 0.4724], ["N", 0.8333, 1.0, 0.4724], ["N", 0.6667, 0.1667, 0.4724], ["N", 0.8333, 0.5, 0.4724], ["N", 0.0, 0.8333, 0.4724], ["N", 1.0, 0.3333, 0.4724], ["Ga", 0.1667, 0.6667, 0.4308], ["Ga", 0.3333, 1.0, 0.4308], ["Ga", 0.1667, 0.1667, 0.4308], ["Ga", 0.3333, 0.5, 0.4308], ["Ga", 0.5, 0.8333, 0.4308], ["Ga", 0.5, 0.3333, 0.4308], ["Ga", 0.6667, 0.6667, 0.4308], ["Ga", 0.8333, 1.0, 0.4308], ["Ga", 0.6667, 0.1667, 0.4308], ["Ga", 0.8333, 0.5, 0.4308], ["Ga", 0.0, 0.8333, 0.4308], ["Ga", 1.0, 0.3333, 0.4308], ["N", 0.0, 0.5, 0.4172], ["N", 0.1667, 0.8333, 0.4172], ["N", 0.0, 0.0, 0.4172], ["N", 0.1667, 0.3333, 0.4172], ["N", 0.3333, 0.6667, 0.4172], ["N", 0.3333, 0.1667, 0.4172], ["N", 0.5, 0.5, 0.4172], ["N", 0.6667, 0.8333, 0.4172], ["N", 0.5, 0.0, 0.4172], ["N", 0.6667, 0.3333, 0.4172], ["N", 0.8333, 0.6667, 0.4172], ["N", 0.8333, 0.1667, 0.4172], ["Ga", 0.0, 0.5, 0.3756], ["Ga", 0.1667, 0.8333, 0.3756], ["Ga", 0.0, 0.0, 0.3756], ["Ga", 0.1667, 0.3333, 0.3756], ["Ga", 0.3333, 0.6667, 0.3756], ["Ga", 0.3333, 0.1667, 0.3756], ["Ga", 0.5, 0.5, 0.3756], ["Ga", 0.6667, 0.8333, 0.3756], ["Ga", 0.5, 0.0, 0.3756], ["Ga", 0.6667, 0.3333, 0.3756], ["Ga", 0.8333, 0.6667, 0.3756], ["Ga", 0.8333, 0.1667, 0.3756], ["N", 0.1667, 0.6667, 0.362], ["N", 0.3333, 1.0, 0.362], ["N", 0.1667, 0.1667, 0.362], ["N", 0.3333, 0.5, 0.362], ["N", 0.5, 0.8333, 0.362], ["N", 0.5, 0.3333, 0.362], ["N", 0.6667, 0.6667, 0.362], ["N", 0.8333, 1.0, 0.362], ["N", 0.6667, 0.1667, 0.362], ["N", 0.8333, 0.5, 0.362], ["N", 0.0, 0.8333, 0.362], ["N", 1.0, 0.3333, 0.362], ["H", 0.3333, 1.0, 0.3403], ["H", 0.1667, 0.1667, 0.3403], ["H", 0.3333, 0.5, 0.3403], ["H", 0.5, 0.8333, 0.3403], ["H", 0.6667, 0.6667, 0.3403], ["H", 0.6667, 0.1667, 0.3403], ["H", 0.8333, 0.5, 0.3403], ["H", 0.0, 0.8333, 0.3403], ["H", 1.0, 0.3333, 0.3403], ["Ga", 0.9981, 0.4951, 0.0028], ["Ga", 0.1647, 0.8314, 0.0004], ["Ga", 0.9973, 0.9974, 0.0023], ["Ga", 0.1632, 0.324, 0.9976], ["Ga", 0.3326, 0.6611, 0.9996], ["Ga", 0.3308, 0.1625, 0.9999], ["Ga", 0.4996, 0.4989, 0.9989], ["Ga", 0.6627, 0.8379, 0.0], ["Ga", 0.4942, 0.9962, 0.0008], ["Ga", 0.6641, 0.3292, 0.9986], ["Ga", 0.8317, 0.6657, 0.0004], ["Ga", 0.8319, 0.1646, 0.0008], ["N", 0.167, 0.6647, 0.0133], ["N", 0.3285, 0.9965, 0.0145], ["N", 0.1663, 0.1645, 0.0141], ["N", 0.3294, 0.493, 0.0124], ["N", 0.4927, 0.829, 0.0147], ["N", 0.4989, 0.3313, 0.0127], ["N", 0.6652, 0.6688, 0.0125], ["N", 0.8307, 0.9993, 0.0145], ["N", 0.6627, 0.1632, 0.0133], ["N", 0.8297, 0.4966, 0.0138], ["N", 0.9979, 0.8298, 0.014], ["N", 0.0026, 0.3307, 0.0138], ["Ga", 0.1679, 0.6672, 0.0551], ["Ga", 0.3328, 0.9997, 0.0554], ["Ga", 0.1674, 0.1674, 0.0552], ["Ga", 0.3325, 0.4986, 0.0544], ["Ga", 0.4989, 0.8327, 0.0554], ["Ga", 0.5, 0.333, 0.0545], ["Ga", 0.6663, 0.6672, 0.0546], ["Ga", 0.8326, 0.9998, 0.0555], ["Ga", 0.666, 0.1664, 0.0549], ["Ga", 0.8321, 0.4992, 0.0553], ["Ga", 0.0, 0.8328, 0.0554], ["Ga", 0.0013, 0.3326, 0.0553], ["N", 0.0, 0.5, 0.0688], ["N", 0.1667, 0.8333, 0.0688], ["N", 0.0, 0.0, 0.0688], ["N", 0.1667, 0.3333, 0.0688], ["N", 0.3333, 0.6667, 0.0688], ["N", 0.3333, 0.1667, 0.0688], ["N", 0.5, 0.5, 0.0688], ["N", 0.6667, 0.8333, 0.0688], ["N", 0.5, 0.0, 0.0688], ["N", 0.6667, 0.3333, 0.0688], ["N", 0.8333, 0.6667, 0.0688], ["N", 0.8333, 0.1667, 0.0688], ["Ga", 0.0, 0.5, 0.1104], ["Ga", 0.1667, 0.8333, 0.1104], ["Ga", 0.0, 0.0, 0.1104], ["Ga", 0.1667, 0.3333, 0.1104], ["Ga", 0.3333, 0.6667, 0.1104], ["Ga", 0.3333, 0.1667, 0.1104], ["Ga", 0.5, 0.5, 0.1104], ["Ga", 0.6667, 0.8333, 0.1104], ["Ga", 0.5, 0.0, 0.1104], ["Ga", 0.6667, 0.3333, 0.1104], ["Ga", 0.8333, 0.6667, 0.1104], ["Ga", 0.8333, 0.1667, 0.1104], ["N", 0.1667, 0.6667, 0.124], ["N", 0.3333, 1.0, 0.124], ["N", 0.1667, 0.1667, 0.124], ["N", 0.3333, 0.5, 0.124], ["N", 0.5, 0.8333, 0.124], ["N", 0.5, 0.3333, 0.124], ["N", 0.6667, 0.6667, 0.124], ["N", 0.8333, 1.0, 0.124], ["N", 0.6667, 0.1667, 0.124], ["N", 0.8333, 0.5, 0.124], ["N", 0.0, 0.8333, 0.124], ["N", 1.0, 0.3333, 0.124], ["Ga", 0.1667, 0.6667, 0.1656], ["Ga", 0.3333, 1.0, 0.1656], ["Ga", 0.1667, 0.1667, 0.1656], ["Ga", 0.3333, 0.5, 0.1656], ["Ga", 0.5, 0.8333, 0.1656], ["Ga", 0.5, 0.3333, 0.1656], ["Ga", 0.6667, 0.6667, 0.1656], ["Ga", 0.8333, 1.0, 0.1656], ["Ga", 0.6667, 0.1667, 0.1656], ["Ga", 0.8333, 0.5, 0.1656], ["Ga", 0.0, 0.8333, 0.1656], ["Ga", 1.0, 0.3333, 0.1656], ["N", 0.0, 0.5, 0.1792], ["N", 0.1667, 0.8333, 0.1792], ["N", 0.0, 0.0, 0.1792], ["N", 0.1667, 0.3333, 0.1792], ["N", 0.3333, 0.6667, 0.1792], ["N", 0.3333, 0.1667, 0.1792], ["N", 0.5, 0.5, 0.1792], ["N", 0.6667, 0.8333, 0.1792], ["N", 0.5, 0.0, 0.1792], ["N", 0.6667, 0.3333, 0.1792], ["N", 0.8333, 0.6667, 0.1792], ["N", 0.8333, 0.1667, 0.1792], ["Ga", 0.0, 0.5, 0.2208], ["Ga", 0.1667, 0.8333, 0.2208], ["Ga", 0.0, 0.0, 0.2208], ["Ga", 0.1667, 0.3333, 0.2208], ["Ga", 0.3333, 0.6667, 0.2208], ["Ga", 0.3333, 0.1667, 0.2208], ["Ga", 0.5, 0.5, 0.2208], ["Ga", 0.6667, 0.8333, 0.2208], ["Ga", 0.5, 0.0, 0.2208], ["Ga", 0.6667, 0.3333, 0.2208], ["Ga", 0.8333, 0.6667, 0.2208], ["Ga", 0.8333, 0.1667, 0.2208], ["N", 0.1667, 0.6667, 0.2345], ["N", 0.3333, 1.0, 0.2345], ["N", 0.1667, 0.1667, 0.2345], ["N", 0.3333, 0.5, 0.2345], ["N", 0.5, 0.8333, 0.2345], ["N", 0.5, 0.3333, 0.2345], ["N", 0.6667, 0.6667, 0.2345], ["N", 0.8333, 1.0, 0.2345], ["N", 0.6667, 0.1667, 0.2345], ["N", 0.8333, 0.5, 0.2345], ["N", 0.0, 0.8333, 0.2345], ["N", 1.0, 0.3333, 0.2345], ["H", 0.3333, 1.0, 0.2561], ["H", 0.1667, 0.1667, 0.2561], ["H", 0.3333, 0.5, 0.2561], ["H", 0.5, 0.8333, 0.2561], ["H", 0.6667, 0.6667, 0.2561], ["H", 0.6667, 0.1667, 0.2561], ["H", 0.8333, 0.5, 0.2561], ["H", 0.0, 0.8333, 0.2561], ["H", 1.0, 0.3333, 0.2561], ["Ta", 0.3032, 0.9911, 0.9345], ["Ta", 0.2898, 0.1787, 0.7225], ["O", 0.9822, 0.4076, 0.7588], ["Ta", 0.9737, 0.8217, 0.6542], ["O", 0.7455, 0.1558, 0.7468], ["O", 0.9281, 0.5333, 0.8038], ["O", 0.1563, 0.498, 0.6868], ["O", 0.4931, 0.3102, 0.726], ["O", 0.4613, 0.6548, 0.6927], ["O", 0.274, 0.3479, 0.7359], ["O", 0.0867, 0.0692, 0.7211], ["O", 0.8621, 0.3958, 0.6847], ["O", 0.1361, 0.9805, 0.9193], ["O", 0.3517, 0.0874, 0.806], ["O", 0.9546, 0.0894, 0.8354], ["O", 0.7624, 0.4051, 0.7363], ["Sc", 0.1993, 0.4094, 0.7712], ["O", 0.504, 0.9804, 0.6363], ["O", 0.8767, 0.1776, 0.6923], ["O", 0.9959, 0.7914, 0.8686], ["Sc", 0.7339, 0.0035, 0.8948], ["O", 0.5112, 0.3065, 0.8504], ["O", 0.8874, 0.8666, 0.6814], ["O", 0.7467, 0.6775, 0.9064], ["Ta", 0.8044, 0.2983, 0.9352], ["O", 0.541, 0.8216, 0.7485], ["O", 0.6688, 0.8467, 0.636], ["O", 0.8312, 0.4892, 0.9201], ["O", 0.0812, 0.584, 0.8561], ["O", 0.992, 0.0096, 0.9641], ["Ta", 0.3949, 0.2672, 0.8844], ["O", 0.5925, 0.1405, 0.6921], ["Ta", 0.1169, 0.504, 0.89], ["O", 0.4019, 0.1898, 0.6354], ["O", 0.1, 0.653, 0.9095], ["Sc", 0.8212, 0.9977, 0.662], ["O", 0.9331, 0.0721, 0.9096], ["O", 0.2536, 0.2895, 0.8013], ["O", 0.1718, 0.3003, 0.9576], ["O", 0.8054, 0.8552, 0.7352], ["O", 0.0307, 0.2057, 0.7578], ["Sc", 0.0004, 0.3312, 0.6591], ["O", 0.2995, 0.0581, 0.747], ["O", 0.676, 0.3369, 0.9589], ["O", 0.3478, 0.5655, 0.7963], ["O", 0.3561, 0.6544, 0.9594], ["O", 0.5745, 0.8287, 0.9087], ["O", 0.9746, 0.3629, 0.9111], ["Sc", 0.3397, 0.4434, 0.9335], ["O", 0.7603, 0.8699, 0.8586], ["Ta", 0.8787, 0.2171, 0.7774], ["O", 0.5313, 0.3751, 0.7854], ["O", 0.3389, 0.8344, 0.68], ["O", 0.3358, 0.8249, 0.7876], ["O", 0.2414, 0.2596, 0.9077], ["Ta", 0.1162, 0.2578, 0.8334], ["O", 0.8435, 0.6592, 0.9606], ["O", 0.85, 0.1609, 0.6363], ["Ta", 0.964, 0.007, 0.7535], ["Ta", 0.2993, 0.5017, 0.709], ["Ta", 0.6254, 0.7753, 0.7205], ["O", 0.5755, 0.5859, 0.7332], ["O", 0.1568, 0.8475, 0.6379], ["Ta", 0.9877, 0.6599, 0.8364], ["O", 0.4792, 0.4694, 0.6337], ["O", 0.8328, 0.6633, 0.6336], ["O", 0.0857, 0.7192, 0.7561], ["O", 0.8354, 0.0192, 0.7835], ["O", 0.4068, 0.1293, 0.9041], ["O", 0.7073, 0.3642, 0.6318], ["O", 0.001, 0.5068, 0.9629], ["O", 0.1221, 0.3706, 0.8626], ["O", 0.2611, 0.2216, 0.8509], ["O", 0.5081, 0.4999, 0.9596], ["Ta", 0.8096, 0.7374, 0.8705], ["O", 0.3315, 0.1395, 0.6855], ["Ta", 0.994, 0.6407, 0.9412], ["O", 0.7832, 0.6063, 0.8424], ["O", 0.6889, 0.0563, 0.8578], ["Ta", 0.8141, 0.4946, 0.6591], ["Sc", 0.4916, 0.8056, 0.6586], ["O", 0.2857, 0.5456, 0.9056], ["Ta", 0.6189, 0.4535, 0.7499], ["O", 0.4518, 0.9753, 0.9621], ["Sc", 0.1729, 0.6768, 0.6622], ["Ta", 0.4043, 0.2611, 0.8155], ["Ta", 0.4542, 0.3451, 0.6618], ["Sc", 0.2119, 0.9091, 0.7795], ["O", 0.3168, 0.1286, 0.9614], ["O", 0.3509, 0.8665, 0.9173], ["O", 0.9804, 0.9764, 0.6335], ["Ta", 0.7584, 0.2348, 0.7103], ["O", 0.7906, 0.6054, 0.7651], ["O", 0.142, 0.3286, 0.6364], ["O", 0.6365, 0.8819, 0.9639], ["O", 0.7614, 0.1679, 0.8094], ["O", 0.0504, 0.9507, 0.7773], ["O", 0.5027, 0.4294, 0.9051], ["Sc", 0.4132, 0.0294, 0.6671], ["Ta", 0.4418, 0.7475, 0.7843], ["O", 0.6411, 0.4536, 0.6771], ["O", 0.1482, 0.8153, 0.9597], ["Ta", 0.749, 0.0008, 0.8273], ["O", 0.1073, 0.8076, 0.8162], ["O", 0.8483, 0.2101, 0.9632], ["Ta", 0.9335, 0.5545, 0.7643], ["O", 0.3312, 0.3697, 0.6844], ["O", 0.2856, 0.5813, 0.7429], ["O", 0.3187, 0.6728, 0.6357], ["O", 0.6564, 0.9024, 0.6904], ["O", 0.0474, 0.3319, 0.8048], ["Sc", 0.6694, 0.5164, 0.9347], ["O", 0.5866, 0.8431, 0.811], ["Ta", 0.4766, 0.8271, 0.9405], ["O", 0.9927, 0.5033, 0.6366], ["O", 0.6918, 0.1456, 0.9141], ["O", 0.9817, 0.6713, 0.6761], ["Ta", 0.0822, 0.1127, 0.9322]]}, "structure_after_r2scan": {"lattice_angstrom": [[9.567, 5.524, 0.0], [-9.567, 5.524, 0.0], [0.0, 0.0, 47.041]], "sites_fractional": [["Ga", 0.0007, 0.501, 0.5965], ["Ga", 0.1661, 0.8364, 0.5975], ["Ga", 0.0015, 0.0036, 0.5962], ["Ga", 0.1666, 0.3349, 0.5988], ["Ga", 0.331, 0.6666, 0.5969], ["Ga", 0.3428, 0.1706, 0.5972], ["Ga", 0.4976, 0.4995, 0.5948], ["Ga", 0.6676, 0.8369, 0.5964], ["Ga", 0.5026, 0.9985, 0.5976], ["Ga", 0.6694, 0.3331, 0.5937], ["Ga", 0.8314, 0.666, 0.5925], ["Ga", 0.8359, 0.1686, 0.5974], ["N", 0.1653, 0.6698, 0.5834], ["N", 0.3347, 0.0, 0.584], ["N", 0.1723, 0.1687, 0.5845], ["N", 0.3311, 0.5005, 0.583], ["N", 0.499, 0.8319, 0.5826], ["N", 0.5039, 0.336, 0.5817], ["N", 0.6649, 0.668, 0.5827], ["N", 0.8358, 0.0025, 0.5826], ["N", 0.6676, 0.1645, 0.5829], ["N", 0.8365, 0.5023, 0.5814], ["N", 0.0002, 0.8355, 0.5827], ["N", 0.0008, 0.3356, 0.5829], ["Ga", 0.1665, 0.6672, 0.5417], ["Ga", 0.3338, 0.9999, 0.542], ["Ga", 0.1679, 0.1677, 0.5422], ["Ga", 0.332, 0.4999, 0.5416], ["Ga", 0.4995, 0.8331, 0.5415], ["Ga", 0.5001, 0.3334, 0.5407], ["Ga", 0.6657, 0.6672, 0.5409], ["Ga", 0.8336, 0.0006, 0.5414], ["Ga", 0.6669, 0.1653, 0.5414], ["Ga", 0.8345, 0.5, 0.5404], ["Ga", 0.0012, 0.8346, 0.5411], ["Ga", 0.0001, 0.3335, 0.5417], ["N", 0.0, 0.5, 0.5276], ["N", 0.1667, 0.8333, 0.5276], ["N", 0.0, 0.0, 0.5276], ["N", 0.1667, 0.3333, 0.5276], ["N", 0.3333, 0.6667, 0.5276], ["N", 0.3333, 0.1667, 0.5276], ["N", 0.5, 0.5, 0.5276], ["N", 0.6667, 0.8333, 0.5276], ["N", 0.5, 0.0, 0.5276], ["N", 0.6667, 0.3333, 0.5276], ["N", 0.8333, 0.6667, 0.5276], ["N", 0.8333, 0.1667, 0.5276], ["Ga", 0.0, 0.5, 0.486], ["Ga", 0.1667, 0.8333, 0.486], ["Ga", 0.0, 0.0, 0.486], ["Ga", 0.1667, 0.3333, 0.486], ["Ga", 0.3333, 0.6667, 0.486], ["Ga", 0.3333, 0.1667, 0.486], ["Ga", 0.5, 0.5, 0.486], ["Ga", 0.6667, 0.8333, 0.486], ["Ga", 0.5, 0.0, 0.486], ["Ga", 0.6667, 0.3333, 0.486], ["Ga", 0.8333, 0.6667, 0.486], ["Ga", 0.8333, 0.1667, 0.486], ["N", 0.1667, 0.6667, 0.4724], ["N", 0.3333, 1.0, 0.4724], ["N", 0.1667, 0.1667, 0.4724], ["N", 0.3333, 0.5, 0.4724], ["N", 0.5, 0.8333, 0.4724], ["N", 0.5, 0.3333, 0.4724], ["N", 0.6667, 0.6667, 0.4724], ["N", 0.8333, 1.0, 0.4724], ["N", 0.6667, 0.1667, 0.4724], ["N", 0.8333, 0.5, 0.4724], ["N", 0.0, 0.8333, 0.4724], ["N", 1.0, 0.3333, 0.4724], ["Ga", 0.1667, 0.6667, 0.4308], ["Ga", 0.3333, 1.0, 0.4308], ["Ga", 0.1667, 0.1667, 0.4308], ["Ga", 0.3333, 0.5, 0.4308], ["Ga", 0.5, 0.8333, 0.4308], ["Ga", 0.5, 0.3333, 0.4308], ["Ga", 0.6667, 0.6667, 0.4308], ["Ga", 0.8333, 1.0, 0.4308], ["Ga", 0.6667, 0.1667, 0.4308], ["Ga", 0.8333, 0.5, 0.4308], ["Ga", 0.0, 0.8333, 0.4308], ["Ga", 1.0, 0.3333, 0.4308], ["N", 0.0, 0.5, 0.4172], ["N", 0.1667, 0.8333, 0.4172], ["N", 0.0, 0.0, 0.4172], ["N", 0.1667, 0.3333, 0.4172], ["N", 0.3333, 0.6667, 0.4172], ["N", 0.3333, 0.1667, 0.4172], ["N", 0.5, 0.5, 0.4172], ["N", 0.6667, 0.8333, 0.4172], ["N", 0.5, 0.0, 0.4172], ["N", 0.6667, 0.3333, 0.4172], ["N", 0.8333, 0.6667, 0.4172], ["N", 0.8333, 0.1667, 0.4172], ["Ga", 0.0, 0.5, 0.3756], ["Ga", 0.1667, 0.8333, 0.3756], ["Ga", 0.0, 0.0, 0.3756], ["Ga", 0.1667, 0.3333, 0.3756], ["Ga", 0.3333, 0.6667, 0.3756], ["Ga", 0.3333, 0.1667, 0.3756], ["Ga", 0.5, 0.5, 0.3756], ["Ga", 0.6667, 0.8333, 0.3756], ["Ga", 0.5, 0.0, 0.3756], ["Ga", 0.6667, 0.3333, 0.3756], ["Ga", 0.8333, 0.6667, 0.3756], ["Ga", 0.8333, 0.1667, 0.3756], ["N", 0.1667, 0.6667, 0.362], ["N", 0.3333, 1.0, 0.362], ["N", 0.1667, 0.1667, 0.362], ["N", 0.3333, 0.5, 0.362], ["N", 0.5, 0.8333, 0.362], ["N", 0.5, 0.3333, 0.362], ["N", 0.6667, 0.6667, 0.362], ["N", 0.8333, 1.0, 0.362], ["N", 0.6667, 0.1667, 0.362], ["N", 0.8333, 0.5, 0.362], ["N", 0.0, 0.8333, 0.362], ["N", 1.0, 0.3333, 0.362], ["H", 0.3333, 1.0, 0.3403], ["H", 0.1667, 0.1667, 0.3403], ["H", 0.3333, 0.5, 0.3403], ["H", 0.5, 0.8333, 0.3403], ["H", 0.6667, 0.6667, 0.3403], ["H", 0.6667, 0.1667, 0.3403], ["H", 0.8333, 0.5, 0.3403], ["H", 0.0, 0.8333, 0.3403], ["H", 1.0, 0.3333, 0.3403], ["Ga", 0.0001, 0.4975, 0.0027], ["Ga", 0.1669, 0.8333, 0.0005], ["Ga", 0.9991, 0.9994, 0.0019], ["Ga", 0.1655, 0.3259, 0.9976], ["Ga", 0.335, 0.663, 0.9998], ["Ga", 0.3334, 0.1641, 0.0001], ["Ga", 0.5017, 0.5003, 0.9989], ["Ga", 0.6645, 0.8395, 0.0001], ["Ga", 0.4966, 0.9975, 0.0007], ["Ga", 0.6663, 0.3309, 0.9982], ["Ga", 0.8333, 0.6671, 0.0005], ["Ga", 0.8339, 0.1668, 0.0004], ["N", 0.1691, 0.6666, 0.0133], ["N", 0.3309, 0.9977, 0.0145], ["N", 0.1685, 0.1658, 0.014], ["N", 0.3316, 0.4945, 0.0124], ["N", 0.4948, 0.8308, 0.0148], ["N", 0.5014, 0.3329, 0.0127], ["N", 0.667, 0.6703, 0.0125], ["N", 0.8329, 0.0015, 0.0143], ["N", 0.6648, 0.165, 0.0131], ["N", 0.8315, 0.4981, 0.0138], ["N", 0.9999, 0.8319, 0.0139], ["N", 0.0045, 0.3326, 0.0137], ["Ga", 0.1681, 0.6675, 0.0551], ["Ga", 0.333, 0.9998, 0.0554], ["Ga", 0.1675, 0.1675, 0.0551], ["Ga", 0.3327, 0.4987, 0.0544], ["Ga", 0.499, 0.833, 0.0555], ["Ga", 0.5004, 0.3333, 0.0545], ["Ga", 0.6665, 0.6674, 0.0546], ["Ga", 0.8328, 0.0002, 0.0554], ["Ga", 0.6662, 0.1667, 0.0548], ["Ga", 0.8322, 0.4993, 0.0552], ["Ga", 0.0001, 0.8331, 0.0553], ["Ga", 0.0014, 0.3328, 0.0551], ["N", 0.0, 0.5, 0.0688], ["N", 0.1667, 0.8333, 0.0688], ["N", 0.0, 0.0, 0.0688], ["N", 0.1667, 0.3333, 0.0688], ["N", 0.3333, 0.6667, 0.0688], ["N", 0.3333, 0.1667, 0.0688], ["N", 0.5, 0.5, 0.0688], ["N", 0.6667, 0.8333, 0.0688], ["N", 0.5, 0.0, 0.0688], ["N", 0.6667, 0.3333, 0.0688], ["N", 0.8333, 0.6667, 0.0688], ["N", 0.8333, 0.1667, 0.0688], ["Ga", 0.0, 0.5, 0.1104], ["Ga", 0.1667, 0.8333, 0.1104], ["Ga", 0.0, 0.0, 0.1104], ["Ga", 0.1667, 0.3333, 0.1104], ["Ga", 0.3333, 0.6667, 0.1104], ["Ga", 0.3333, 0.1667, 0.1104], ["Ga", 0.5, 0.5, 0.1104], ["Ga", 0.6667, 0.8333, 0.1104], ["Ga", 0.5, 0.0, 0.1104], ["Ga", 0.6667, 0.3333, 0.1104], ["Ga", 0.8333, 0.6667, 0.1104], ["Ga", 0.8333, 0.1667, 0.1104], ["N", 0.1667, 0.6667, 0.124], ["N", 0.3333, 1.0, 0.124], ["N", 0.1667, 0.1667, 0.124], ["N", 0.3333, 0.5, 0.124], ["N", 0.5, 0.8333, 0.124], ["N", 0.5, 0.3333, 0.124], ["N", 0.6667, 0.6667, 0.124], ["N", 0.8333, 1.0, 0.124], ["N", 0.6667, 0.1667, 0.124], ["N", 0.8333, 0.5, 0.124], ["N", 0.0, 0.8333, 0.124], ["N", 1.0, 0.3333, 0.124], ["Ga", 0.1667, 0.6667, 0.1656], ["Ga", 0.3333, 1.0, 0.1656], ["Ga", 0.1667, 0.1667, 0.1656], ["Ga", 0.3333, 0.5, 0.1656], ["Ga", 0.5, 0.8333, 0.1656], ["Ga", 0.5, 0.3333, 0.1656], ["Ga", 0.6667, 0.6667, 0.1656], ["Ga", 0.8333, 1.0, 0.1656], ["Ga", 0.6667, 0.1667, 0.1656], ["Ga", 0.8333, 0.5, 0.1656], ["Ga", 0.0, 0.8333, 0.1656], ["Ga", 1.0, 0.3333, 0.1656], ["N", 0.0, 0.5, 0.1792], ["N", 0.1667, 0.8333, 0.1792], ["N", 0.0, 0.0, 0.1792], ["N", 0.1667, 0.3333, 0.1792], ["N", 0.3333, 0.6667, 0.1792], ["N", 0.3333, 0.1667, 0.1792], ["N", 0.5, 0.5, 0.1792], ["N", 0.6667, 0.8333, 0.1792], ["N", 0.5, 0.0, 0.1792], ["N", 0.6667, 0.3333, 0.1792], ["N", 0.8333, 0.6667, 0.1792], ["N", 0.8333, 0.1667, 0.1792], ["Ga", 0.0, 0.5, 0.2208], ["Ga", 0.1667, 0.8333, 0.2208], ["Ga", 0.0, 0.0, 0.2208], ["Ga", 0.1667, 0.3333, 0.2208], ["Ga", 0.3333, 0.6667, 0.2208], ["Ga", 0.3333, 0.1667, 0.2208], ["Ga", 0.5, 0.5, 0.2208], ["Ga", 0.6667, 0.8333, 0.2208], ["Ga", 0.5, 0.0, 0.2208], ["Ga", 0.6667, 0.3333, 0.2208], ["Ga", 0.8333, 0.6667, 0.2208], ["Ga", 0.8333, 0.1667, 0.2208], ["N", 0.1667, 0.6667, 0.2345], ["N", 0.3333, 1.0, 0.2345], ["N", 0.1667, 0.1667, 0.2345], ["N", 0.3333, 0.5, 0.2345], ["N", 0.5, 0.8333, 0.2345], ["N", 0.5, 0.3333, 0.2345], ["N", 0.6667, 0.6667, 0.2345], ["N", 0.8333, 1.0, 0.2345], ["N", 0.6667, 0.1667, 0.2345], ["N", 0.8333, 0.5, 0.2345], ["N", 0.0, 0.8333, 0.2345], ["N", 1.0, 0.3333, 0.2345], ["H", 0.3333, 1.0, 0.2561], ["H", 0.1667, 0.1667, 0.2561], ["H", 0.3333, 0.5, 0.2561], ["H", 0.5, 0.8333, 0.2561], ["H", 0.6667, 0.6667, 0.2561], ["H", 0.6667, 0.1667, 0.2561], ["H", 0.8333, 0.5, 0.2561], ["H", 0.0, 0.8333, 0.2561], ["H", 1.0, 0.3333, 0.2561], ["Ta", 0.3086, 0.9976, 0.9341], ["Ta", 0.3046, 0.1968, 0.7226], ["O", 0.9999, 0.4216, 0.7594], ["Ta", 0.9582, 0.8115, 0.6562], ["O", 0.7598, 0.1651, 0.7474], ["O", 0.9519, 0.5548, 0.8038], ["O", 0.167, 0.5086, 0.6876], ["O", 0.5084, 0.3192, 0.7257], ["O", 0.4743, 0.6624, 0.6913], ["O", 0.2923, 0.3664, 0.7369], ["O", 0.1016, 0.0829, 0.7208], ["O", 0.8691, 0.399, 0.6849], ["O", 0.1397, 0.9855, 0.9197], ["O", 0.3681, 0.1036, 0.806], ["O", 0.9559, 0.1048, 0.8378], ["O", 0.7768, 0.4127, 0.7366], ["Sc", 0.2127, 0.4249, 0.7722], ["O", 0.5056, 0.9857, 0.6363], ["O", 0.8864, 0.1827, 0.6922], ["O", 0.0161, 0.8146, 0.8672], ["Sc", 0.7352, 0.009, 0.8928], ["O", 0.5193, 0.3235, 0.8507], ["O", 0.8382, 0.8291, 0.6813], ["O", 0.764, 0.6835, 0.9054], ["Ta", 0.8124, 0.3056, 0.9348], ["O", 0.5726, 0.8195, 0.7442], ["O", 0.6669, 0.8511, 0.6351], ["O", 0.8362, 0.4934, 0.9201], ["O", 0.0994, 0.5991, 0.8567], ["O", 0.994, 0.0143, 0.9638], ["Ta", 0.3998, 0.2744, 0.8843], ["O", 0.6013, 0.1457, 0.6931], ["Ta", 0.1292, 0.5154, 0.8906], ["O", 0.4019, 0.1922, 0.6352], ["O", 0.1045, 0.66, 0.9098], ["Sc", 0.8183, 0.0032, 0.6606], ["O", 0.9346, 0.0748, 0.9088], ["O", 0.2627, 0.3029, 0.8022], ["O", 0.1756, 0.3034, 0.9578], ["O", 0.8319, 0.8728, 0.7355], ["O", 0.0475, 0.2206, 0.7582], ["Sc", 0.01, 0.3367, 0.6598], ["O", 0.314, 0.0774, 0.7473], ["O", 0.6807, 0.3405, 0.9587], ["O", 0.3555, 0.5827, 0.7962], ["O", 0.3589, 0.657, 0.9599], ["O", 0.5814, 0.8376, 0.9087], ["O", 0.9863, 0.3727, 0.9116], ["Sc", 0.3443, 0.4464, 0.9337], ["O", 0.7672, 0.8725, 0.8565], ["Ta", 0.8941, 0.2292, 0.778], ["O", 0.5406, 0.3906, 0.7849], ["O", 0.3401, 0.8419, 0.6798], ["O", 0.3685, 0.8523, 0.7804], ["O", 0.2449, 0.2639, 0.9079], ["Ta", 0.1231, 0.2664, 0.8344], ["O", 0.8448, 0.662, 0.9608], ["O", 0.8549, 0.1689, 0.6362], ["Ta", 0.9846, 0.0221, 0.7544], ["Ta", 0.3147, 0.517, 0.7089], ["Ta", 0.6635, 0.7857, 0.7154], ["O", 0.6061, 0.5959, 0.7289], ["O", 0.1394, 0.835, 0.6376], ["Ta", 0.0155, 0.6818, 0.8365], ["O", 0.4803, 0.4735, 0.6336], ["O", 0.8305, 0.6582, 0.6335], ["O", 0.1012, 0.7339, 0.7556], ["O", 0.8567, 0.0332, 0.7843], ["O", 0.4122, 0.1363, 0.904], ["O", 0.7099, 0.3561, 0.6318], ["O", 0.0042, 0.5138, 0.963], ["O", 0.1374, 0.3843, 0.8631], ["O", 0.2666, 0.2256, 0.8511], ["O", 0.5125, 0.5015, 0.9598], ["Ta", 0.8268, 0.7494, 0.8696], ["O", 0.3431, 0.1514, 0.6855], ["Ta", 0.9978, 0.6482, 0.9412], ["O", 0.8072, 0.6196, 0.8422], ["O", 0.6709, 0.0406, 0.8557], ["Ta", 0.8154, 0.489, 0.6586], ["Sc", 0.4925, 0.8101, 0.6586], ["O", 0.2975, 0.5591, 0.9067], ["Ta", 0.6354, 0.4635, 0.7493], ["O", 0.457, 0.9779, 0.9619], ["Sc", 0.1742, 0.684, 0.6624], ["Ta", 0.4156, 0.2761, 0.8153], ["Ta", 0.454, 0.3475, 0.6616], ["Sc", 0.2348, 0.9266, 0.7792], ["O", 0.3245, 0.133, 0.9616], ["O", 0.355, 0.8712, 0.9173], ["O", 0.9779, 0.9738, 0.6359], ["Ta", 0.768, 0.2389, 0.7108], ["O", 0.8053, 0.6152, 0.7653], ["O", 0.149, 0.3313, 0.6367], ["O", 0.6383, 0.8815, 0.964], ["O", 0.7707, 0.1739, 0.809], ["O", 0.0706, 0.9652, 0.7783], ["O", 0.5054, 0.4367, 0.9053], ["Sc", 0.4251, 0.0398, 0.6681], ["Ta", 0.4547, 0.7536, 0.7782], ["O", 0.6426, 0.4518, 0.6759], ["O", 0.1516, 0.82, 0.96], ["Ta", 0.7497, 0.0008, 0.8259], ["O", 0.1455, 0.8253, 0.8167], ["O", 0.8516, 0.2139, 0.9629], ["Ta", 0.9508, 0.5691, 0.7643], ["O", 0.3357, 0.3756, 0.6854], ["O", 0.3139, 0.6043, 0.7433], ["O", 0.3178, 0.6773, 0.6357], ["O", 0.6583, 0.9163, 0.6888], ["O", 0.0572, 0.3429, 0.8057], ["Sc", 0.6745, 0.5218, 0.9341], ["O", 0.6005, 0.8496, 0.8057], ["Ta", 0.4794, 0.8291, 0.9405], ["O", 0.9957, 0.5058, 0.6369], ["O", 0.7026, 0.1566, 0.9125], ["O", 0.9774, 0.6714, 0.6776], ["Ta", 0.083, 0.1172, 0.9318]]}, "definitions": "The barrier for holes is the channel's valence edge less the insulator's, and that for electrons is the insulator's conduction edge less the channel's. By our own rule, the glass's valence edge passes over one filled level for every 20 anions, which in oxides usually puts it 0.2 to 0.7 eV under the highest, and with nitrogen can put it further. Its conduction edge passes over up to as many empty levels that are spread over fewer than ten atoms.", "run_times": ["r²SCAN and HSE06 on the channel's crystal (4 atoms): 11 s on 16 vCPUs (Intel Xeon).", "melt, quench and vibrations of the glass with PET-MAD, 6 runs (96 atoms): 1,505 to 1,688 s each on 4 vCPUs (AMD EPYC).", "r²SCAN relaxation of the glass in the DFT code, 6 runs (96 atoms): 323 to 549 s each on 16 vCPUs (Intel Xeon).", "levels of the glass in the DFT code, once with HSE06 and twice with dielectric-dependent PBE0, 6 runs (96 atoms): 288 to 812 s each on 16 vCPUs (Intel Xeon).", "melt and quench of the insulator on the channel with PET-MAD, 10 runs (286 atoms): 1,160 to 1,697 s each on 16 vCPUs (AMD EPYC).", "r²SCAN relaxation of the stack in the DFT code, 10 runs (376 atoms): 507 to 1,589 s each on 16 vCPUs (Intel Xeon)."]}